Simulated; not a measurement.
{"formula": "C6H8CoO4", "space_group": "C2/c", "property": "band gap", "method": {"name": "HSE06, without phonons or spin–orbit coupling", "program": "dft", "known_error": "In our tests on 44 magnetic insulators of 3d metals, HSE06 missed the measured gap, mostly an edge of absorption, by 0.7 eV on average, and was usually too wide."}, "notes": ["The least direct gap is taken within one spin.", "Excitations within a partly filled d shell can absorb light far below this gap.", "Coordinates of k are in the reciprocal axes of the conventional cell.", "The remaining notes are on the crystal's structure and ground state.", "r²SCAN+rVV10 can choose the wrong magnetic order, or give one to a crystal that really has none."], "caution": "The crystal's structure or ground state is in some doubt; see the notes after the results.", "structure": {"cell": {"a": 13.325, "b": 11.47, "c": 4.673, "beta": 109.17}, "sites": [["Co", "4e", 0, 0.0685, 0.25], ["H", "8f", 0.0775, 0.3452, 0.1387], ["H", "8f", 0.1156, 0.395, 0.8295], ["H", "8f", 0.1992, 0.4202, 0.2073], ["H", "8f", 0.2287, 0.2047, 0.2817], ["C", "8f", 0.1258, 0.1562, 0.8491], ["C", "8f", 0.1447, 0.3578, 0.0572], ["C", "8f", 0.2018, 0.2422, 0.0545], ["O", "8f", 0.099, 0.0672, 0.9729], ["O", "8f", 0.0936, 0.1755, 0.5695]], "relaxed_in": "r²SCAN+rVV10", "starting_structure": "a measured one from the Crystallography Open Database"}, "values": {"band_gap_eV": 4.34, "gap_type": "indirect", "valence_top_at": "Γ", "conduction_bottom_at": "zone-boundary point k = (0.5, 0.5, −0.5)", "least_direct_gap_eV": 4.48, "least_direct_gap_at": "zone-boundary point k = (0.5, 0.5, −0.5)"}, "ground_state": {"method": "r²SCAN+rVV10", "program": "dft", "energy_above_hull_meV_per_atom": 110, "band_gap_eV": 1.39, "magnetic_order": "ferromagnetic", "kind_of_order_is_decided_in_this_method": false}, "notes_on_the_results": {"notes": ["Both edges belong to the minority spin.", "The remaining notes are on the crystal's structure and ground state.", "The magnetic order is undecided, since the lowest states are too close to rank with confidence."]}, "run_times": {"this_property": ["HSE06 single point with band energies (38 atoms, 24 k-points, bands at 3 k-points, spin-polarised): 81 s on 16 vCPUs (AMD EPYC)."]}}